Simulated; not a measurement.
{"formula": "ZnCr2O6", "space_group": "C2/m", "property": "effective masses", "method": {"name": "r²SCAN+U without spin–orbit coupling or phonons, as the bare bands' conductivity masses, averaged over each edge's carriers at 300 K", "program": "The DFT code and BoltzTraP2 26.3.1"}, "notes": ["A carrier's mass is the harmonic mean over directions.", "The distance to the next band is the least at one k-point, among the states within 0.1 eV of the edge.", "The moments are held in their order, which a real crystal may have lost at 300 K. Another order, even of nearly the same energy, can halve or double a heavy mass.", "Values are capped at 50 mₑ. A heavier mass is only rough, and the interpolation's noise can make it far too light.", "These masses can depend strongly on the U, and with the same U two codes differed by a quarter in one of our tests. Real carriers in such a crystal may hop as small polarons, which are left out.", "The remaining notes are on the crystal's structure and ground state.", "r²SCAN+U can choose the wrong magnetic order, or give one to a crystal that really has none."], "caution": "Some of these results are doubtful; see the notes after them.", "values": {"electron_mass_mₑ": 7.0, "electron_masses_by_direction_mₑ": {"along b": 2.8, "along a": 14, "normal to the ab plane": "over 50"}, "electron_density_of_states_mass_mₑ": 13, "effective_density_of_conduction_states_at_300_K_per_cm3": 1.2e+21, "distance_to_the_next_conduction_band_of_its_spin_eV": 0.01, "hole_mass_mₑ": 2.8, "hole_masses_by_direction_mₑ": {"along b": 1.1, "along a": 5.7, "normal to the ab plane": "over 50"}, "hole_density_of_states_mass_mₑ": 3.8, "effective_density_of_valence_states_at_300_K_per_cm3": 1.8e+20, "distance_to_the_next_valence_band_of_its_spin_eV": 0.25}, "structure": {"cell": {"a": 9.72, "b": 3.531, "c": 6.616, "beta": 101.97}, "sites": [["Zn", "2a", 0, 0, 0], ["Cr", "4i", 0.2409, 0, 0.679], ["O", "4i", 0.093, 0, 0.7484], ["O", "4i", 0.227, 0, 0.3866], ["O", "4i", 0.3802, 0, 0.8833]], "relaxed_in": "r²SCAN+U (U = 1 eV on Cr)", "starting_structure": "a calculated one from the Alexandria database"}, "ground_state": {"method": "r²SCAN+U", "program": "dft", "energy_above_hull_meV_per_atom": 122, "magnetic_order": "antiferromagnetic"}, "notes_on_the_results": {"notes": ["Electrons: 2.79 mₑ along b, 14.5 along a and 5400 normal to the ab plane, with a harmonic mean of 7.01. Their density-of-states mass, with all bands and valleys, is 12.9 mₑ. At the edge's own wavevector, the next band of its spin lies 0.07 eV higher. Among the states within 0.1 eV of the edge, that vertical distance falls to about 0.01 eV.", "Holes: 1.13 mₑ along b, 5.71 along a and 270 normal to the ab plane, with a harmonic mean of 2.83. Their density-of-states mass, with all bands and valleys, is 3.78 mₑ. At the edge's own wavevector, the next band of its spin lies 0.30 eV lower. Among the states within 0.1 eV of the edge, that vertical distance falls to about 0.25 eV.", "The gap of these bands, 0.79 eV, is well under HSE06's, 2.31, but HSE06 can overstate the gaps of such compounds, so either may be the nearer.", "The magnetic cell is twice as large as the crystal's primitive cell. That folds the bands, so the next band can be the same one, brought from another wavevector.", "The remaining notes are on the crystal's structure and ground state.", "In our tests on oxides of tetravalent or pentavalent Cr, so narrow a gap in r²SCAN with a U was typically a quarter of HSE06's. So it may be several times too narrow, though the only one that we could set against measurement was too wide."], "on_the_method": {"known_error": "We have no test on magnets or on bands as narrow as its electrons', whose masses depend strongly on the functional and the U, and whose real carriers often hop as small polarons."}}, "run_times": {"this_property": ["r²SCAN+U single point with band energies, 6 runs (18 atoms, 192 k-points, spin-polarised): from 13 s (bands at 1 k-point) to 40 s (bands at 320 k-points) on 16 vCPUs (AMD EPYC), summing to 2.9 min.", "BoltzTraP2, band interpolation and Boltzmann transport (18 atoms, 8 bands, 597 irreducible k-points): 9 s on 4 vCPUs (AMD EPYC).", "Together these used 48 vCPU-minutes."]}}